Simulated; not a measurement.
{"formula": "Pd8Se", "space_group": "I4/mmm", "property": "relaxed structure and formation energy", "method": {"name": "r²SCAN", "program": "dft", "known_error": "On alloys and other crystals with few anions or none in our tests, it missed measured formation enthalpies by 0.05 eV per atom and volumes by 1.5% on average. Its competing phases and elements may have used one too. Put on one zero, their energies agreed within 0.13 meV per atom in nine of ten, but about one magnetic run in fifty ended in another state."}, "notes": ["A learned potential took the relaxation's first steps, and DFT finished it. No distortion of lower symmetry was looked for, except any that an order of spins or orbitals brings, so the crystal may be unstable against one.", "The hull is built from a list of measured and predicted phases of these elements, in the same method. Most of those were relaxed by a learned potential and then loosely by DFT, which in a few left the potential's cell as it was.", "In our tests the cohesive energies of 22 transition metals missed by 0.4 eV per atom on average, and a compound carries its elements' errors in proportion.", "The states at the Fermi level are averaged over about 0.1 eV.", "A label such as Pd1 counts that element's sites, in the structure's order.", "The formation energy is relative to fcc Pd (ferromagnetic in r²SCAN, unlike the real metal; the moments lower it by about 10 meV per atom) and trigonal Se.", "Our list of phases has no other structure of this formula, so none was compared."], "structure": {"cell": {"a": 8.33, "c": 3.933}, "sites": [["Pd", "8h", 0.3324, 0.3324, 0], ["Pd", "8i", 0.3336, 0, 0], ["Se", "2a", 0, 0, 0]], "relaxed_in": "r²SCAN", "before_relaxation": {"source": "a calculated one from the Alexandria database", "space_group": "I4/mmm", "cell": {"a": 8.382, "c": 3.994}, "sites": [["Pd", "8h", 0.3328, 0.3328, 0], ["Pd", "8i", 0.333, 0, 0], ["Se", "2a", 0, 0, 0]]}}, "values": {"formation_energy_eV_per_atom": -0.022, "energy_above_hull_meV_per_atom": 75, "cohesive_energy_eV_per_atom": 3.95, "band_gap_eV": 0.0, "states_at_fermi_level_per_eV_per_atom": 1.32, "unenhanced_sommerfeld_coefficient_mJ_per_K2_per_mol_of_atoms": 3.11, "density_g_per_cm3": 11.32, "volume_Å3_per_atom": 15.16, "magnetic_order": "none", "dimensions_of_bonding": 3, "is_polar": false, "nearest_neighbours_Å": {"Pd–Pd": 2.76, "Pd–Se": 2.78}, "neighbours": {"Pd1": "10 Pd at 2.76 to 2.79 Å and 2 Se at 2.79 Å", "Pd2": "11 Pd (3 at 2.77 and 8 at 2.78 Å) and 1 Se at 2.78 Å", "Se": "12 Pd (4 at 2.78 and 8 at 2.79 Å) [SePd₁₂ cuboctahedron]"}, "lowest_mixture_of_other_formulas": [{"formula": "Pd4Se", "space_group": "P-42_1c", "share_of_atoms": 0.556, "formation_energy_eV_per_atom": -0.174, "structure_is_from": "the Materials Project"}, {"formula": "Pd", "share_of_atoms": 0.444}], "energy_above_that_mixture_meV_per_atom": 75}, "notes_on_the_results": {"notes": ["Weak moments appear on a coarse mesh of k-points, but not on the finest."]}, "run_times": {"relaxation_and_ground_state": ["The learned potential PET-MAD, first guess at the structure, which DFT may not use (9 atoms): 11 s on 4 vCPUs (Intel Xeon).", "r²SCAN single point, 12 runs: from 6 s (9 atoms, 81 k-points, spin-polarised) to 31 s (9 atoms, 320 k-points, spin-polarised, light settings) on 4 vCPUs, summing to 4.2 min.", "r²SCAN relaxation (9 atoms, 320 k-points, spin-polarised, 5 steps): 74 s on 4 vCPUs (Intel Xeon Platinum 8488C).", "r²SCAN relaxation (9 atoms, 320 k-points, spin-polarised, 6 steps): 22 s on 16 vCPUs (AMD EPYC).", "r²SCAN single point with band energies (9 atoms, 320 k-points, bands at 159 k-points): 18 s on 4 vCPUs (Intel Xeon 6975P-C).", "Together these used 30 vCPU-minutes."]}}